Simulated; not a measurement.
{"formula": "C20H34N4O4S2", "space_group": "P-1", "property": "band gap", "method": {"name": "HSE06, without phonons or spin–orbit coupling, but for the values that name the coupling", "program": "dft", "known_error": "In our tests on crystals of molecules or rare-gas atoms, HSE06's gap was 2 to 4.6 eV narrower than our G₀W₀'s and 3.8 narrower than one measured band gap, though 0.3 above one edge of absorption."}, "notes": ["HSE06's band edges were sought on its k-mesh, at points where the ground state's bands lie at or near their edges, and where its own levels pointed to a narrower gap. So a place that symmetry doesn't fix is usually taken from those bands, and is only rough.", "Coordinates of k are in the reciprocal axes of the conventional cell."], "values": {"band_gap_eV": 4.16, "gap_type": "indirect, but nearly direct", "valence_top_at": "near k = (0.12, −0.25, 0.03)", "conduction_bottom_at": "zone-boundary point k = (0.5, 0, 0)", "least_direct_gap_eV": 4.19, "least_direct_gap_at": "zone-boundary point k = (0.5, 0, 0)", "band_gap_with_spin_orbit_eV": 4.16}, "structure": {"cell": {"a": 7.696, "b": 7.427, "c": 10.97, "alpha": 76.38, "beta": 83.64, "gamma": 66.33}, "sites": [["C", "2i", 0.0561, 0.183, 0.0666], ["C", "2i", 0.0811, 0.4619, 0.7116], ["C", "2i", 0.0911, 0.8495, 0.8357], ["C", "2i", 0.1053, 0.2623, 0.416], ["C", "2i", 0.2188, 0.4822, 0.6279], ["C", "2i", 0.2604, 0.0386, 0.0954], ["C", "2i", 0.288, 0.6952, 0.874], ["C", "2i", 0.3965, 0.0695, 0.9879], ["C", "2i", 0.4245, 0.3529, 0.6277], ["C", "2i", 0.4479, 0.7145, 0.788], ["H", "2i", 0.0179, 0.1722, 0.9758], ["H", "2i", 0.0468, 0.3375, 0.0551], ["H", "2i", 0.0581, 0.839, 0.7439], ["H", "2i", 0.0871, 1.0016, 0.8247], ["H", "2i", 0.1055, 0.3417, 0.7939], ["H", "2i", 0.2945, 0.5429, 0.8814], ["H", "2i", 0.2696, 0.0236, 0.5476], ["H", "2i", 0.2709, 0.8826, 0.1151], ["H", "2i", 0.3025, 0.0602, 0.1815], ["H", "2i", 0.3216, 0.696, 0.9682], ["H", "2i", 0.2724, 0.4023, 0.2343], ["H", "2i", 0.3526, 0.0486, 0.9021], ["H", "2i", 0.3856, 0.1052, 0.413], ["H", "2i", 0.3836, 0.2262, 0.969], ["H", "2i", 0.4517, 0.2175, 0.701], ["H", "2i", 0.4723, 0.3056, 0.5385], ["H", "2i", 0.5128, 0.4282, 0.6454], ["O", "2i", 0.3853, 0.4188, 0.1734], ["O", "2i", 0.4238, 0.8442, 0.6904], ["N", "2i", 0.0998, 0.3961, 0.3117], ["N", "2i", 0.263, 0.1047, 0.4588], ["S", "2i", 0.1156, 0.6955, 0.5104]], "relaxed_in": "r²SCAN+rVV10", "starting_structure": "a measured one from the Crystallography Open Database"}, "ground_state": {"method": "r²SCAN+rVV10", "program": "dft", "energy_above_hull_meV_per_atom": 118, "band_gap_eV": 3.33, "magnetic_order": "none"}, "notes_on_the_results": {"notes": ["Spin–orbit coupling doesn't change the gap in r²SCAN on this structure, and so is taken not to change HSE06's.", "The remaining notes are on the crystal's structure and ground state.", "Its volume ends 8% smaller than in the measured structure from which it began. The calculation leaves out thermal and zero-point expansion."]}, "run_times": {"this_property": ["HSE06 single point with band energies (64 atoms, 12 k-points, bands at 7 k-points): 30 s on 16 vCPUs (AMD EPYC).", "r²SCAN single point, 2 runs (64 atoms): 6 s (18 k-points) and 15 s (75 k-points) on 16 vCPUs (AMD EPYC).", "r²SCAN single point with band energies, 3 runs (64 atoms, 18 k-points): from 11 s (bands at 30 k-points) to 25 s (bands at 94 k-points) on 16 vCPUs (AMD EPYC), summing to 54 s.", "r²SCAN+SOC single point with band energies (64 atoms, 18 k-points, with a search for the band edges over many further k-points): 24 s on 16 vCPUs (AMD EPYC).", "Together these used 34 vCPU-minutes.", "Of these, the runs added for a study of the band edges with spin–orbit coupling (methods run: r²SCAN, r²SCAN+SOC) used 26 vCPU-minutes.", "A calculation may also rest on runs that weren't added for it."]}}